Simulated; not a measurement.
{"formula": "La14Ru3Pt6", "space_group": "P3m1", "property": "orbital make-up of the electronic states", "method": {"name": "r²SCAN, with Löwdin's projections of the states", "program": "our DFT code", "known_error": "In our tests on 61 crystals, our DFT code and VASP agreed within 0.05 eV on a centre and 1 point on a share nine times in ten, but another choice of orbitals often changes a share by 10 to 60% of itself, and typically moves a centre by 0.1 eV, or by 0.3 for an early metal's d and 0.7 for a metal's p."}, "notes": ["Our DFT code projects the states on free atoms' orbitals, made orthogonal by Löwdin's method, and our own script averages over energy, so counts and shares are approximate.", "A shell's centre is the mean energy of the middle 80% of its filled states, over all its element's atoms, and its marks are the means around their 10% and 90% points. Its count includes its share of the bonds, so a formally empty shell has one too.", "Energies are from the Fermi level, and states are counted down to −12 eV, or −17 for La 5d. A shell may have gaps between its marks, so its centre is a mean and needn't be a level. Weight in a distant band can pull a mark far out, and the centre too.", "Densities of states are of both spins, and are converged to about 5%, except beside narrow peaks and in dips. Those at the Fermi level are averaged over about 0.1 eV, so beside a steep edge they take in its tail.", "The rest of the states lies in shells that aren't named, such as most elements' outer s, or in no orbital, as between the atoms. Most metals' empty p shells aren't projected on, so their neighbours' counts and shares take in part of that weight.", "The d shell of La is wide enough to take in part of the neighbours' states, so its weight in the filled states and at the Fermi level can be too high.", "The f shell of La is empty in the free atom, so its count is mixed in from other states, and its weight in the filled states and at the Fermi level depends much on the projection.", "These states are calculated without spin–orbit coupling, which would split Pt 5d."], "structure": {"cell": {"a": 10.243, "c": 7.255}, "sites": [["La", "1a", 0, 0, 0], ["La", "1b", "1/3", "2/3", 0.489], ["La", "3d", 0.1232, 0.8768, 0.4203], ["La", "3d", 0.2091, 0.7909, 0.9131], ["La", "3d", 0.5344, 0.4656, 0.2527], ["La", "3d", 0.7939, 0.2061, 0.7709], ["Ru", "1a", 0, 0, 0.6266], ["Ru", "1b", "1/3", "2/3", 0.1277], ["Ru", "1c", "2/3", "1/3", 0.0282], ["Pt", "3d", 0.4808, 0.5192, 0.6499], ["Pt", "3d", 0.8517, 0.1483, 0.1561]], "relaxed_in": "r²SCAN", "starting_structure": "a calculated one from the Alexandria database"}, "values": {"filled_shells": {"La 5d": {"electrons_per_atom": 2.1, "centre_eV": -2.05, "lower_mark_eV": -4.0, "upper_mark_eV": -0.2}, "La 4f": {"electrons_per_atom": 0.2, "centre_eV": -2.12, "lower_mark_eV": -3.7, "upper_mark_eV": -0.2}, "Ru 4d": {"electrons_per_atom": 7.4, "centre_eV": -2.07, "lower_mark_eV": -2.8, "upper_mark_eV": -1.4}, "Pt 5d": {"electrons_per_atom": 8.9, "centre_eV": -3.54, "lower_mark_eV": -4.0, "upper_mark_eV": -3.0}}, "states_at_the_fermi_level_per_eV_per_atom": 0.89, "mean_states_per_eV_per_atom_in_ranges_from_the_fermi_level": {"−1.5 to 0 eV": 0.65, "−0.3 to 0 eV": 0.9, "0 to 0.3 eV": 0.92, "0 to 1.5 eV": 0.99}, "shares_at_the_fermi_level_percent": {"La 5d": 70, "La 4f": 6, "Ru 4d": 4, "Pt 5d": 3, "the rest": 16}, "states_at_the_fermi_level_per_eV_per_atom_of_its_element": {"La 5d": 1.03, "La 4f": 0.092, "Ru 4d": 0.27, "Pt 5d": 0.11}}, "ground_state": {"method": "r²SCAN", "program": "our DFT code", "energy_above_hull_meV_per_atom": 20, "magnetic_order": "none"}, "notes_on_the_results": {"notes": ["Within 1.5 eV of the Fermi level the density of states, per eV and atom and averaged over about 0.1 eV, is highest (1.61) at the upper end of that range. Within 1.5 eV of the Fermi level it is lowest (0.48) at −0.70 eV."]}, "run_times": {"this_property": ["Our DFT code, r²SCAN single point with density of states (23 atoms, 80 k-points, 576-point k-mesh for the density of states): 3.9 min on 16 vCPUs (Intel Xeon)."]}}